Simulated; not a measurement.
{"formula": "LaZrSe3", "space_group": "C2/m", "property": "magnetic ground state among collinear orders", "method": {"name": "r²SCAN+rVV10", "program": "dft", "known_error": "On metals with no moment on V to Ni or in an f shell in our tests, it told rightly whether a magnet has a net moment or is an antiferromagnet in 4 of 7, gave moments to 7 of 18 that have no magnetic order, and made weak magnets' moments several times too large. Its competing phases and elements may have used any of our builds. Put on one zero, their energies agreed within 0.13 meV per atom in nine of ten, but about one magnetic run in fifty ended in another state."}, "notes": ["The moments are spins alone, and a site's is that within a sphere whose radius is about 0.4 of its atom's shortest bond.", "r²SCAN+rVV10 can give a metal moments that are too large, or that the real one lacks, and can choose the wrong order."], "caution": "Some of these results are doubtful; see the notes after them.", "structure": {"cell": {"a": 14.746, "b": 3.953, "c": 10.878, "beta": 125.57}, "sites": [["La", "4i", 0.0852, 0, 0.4128], ["Zr", "4i", 0.2536, 0, 0.8705], ["Se", "4i", 0.109, 0, 0.9485], ["Se", "4i", 0.3283, 0, 0.6938], ["Se", "4i", 0.3883, 0, 0.3337]], "relaxed_in": "r²SCAN+rVV10", "starting_structure": "a calculated one from the Alexandria database"}, "values": {"magnetic_order": "antiferromagnetic", "kind_of_order_is_decided_in_this_method": false, "net_moment_μB_per_formula_unit": 0.0, "site_moments_μB": {"Zr": [0.37, -0.37]}, "list_of_orders": [{"order": "the ground state's order (spins opposed in none of the Zr–Zr pairs at 3.49 Å, none at 6.08 Å and all at 7.13 Å)", "energy_meV_per_magnetic_atom": -3.6}, {"order": "spins opposed in none of the Zr–Zr pairs at 3.49 Å, all at 6.08 Å and none at 7.13 Å", "energy_meV_per_magnetic_atom": -2.5}, {"order": "parallel spins", "energy_meV_per_magnetic_atom": 0}, {"order": "spins opposed in none of the Zr–Zr pairs at 3.49 Å, all at 6.08 Å and all at 7.13 Å", "energy_meV_per_magnetic_atom": 2.8}]}, "ground_state": {"method": "r²SCAN+rVV10", "program": "dft", "energy_above_hull_meV_per_atom": 110}, "notes_on_the_results": {"notes": ["By their coarse meshes of k-points, the list's energies can be several meV off.", "The magnetic order is undecided, since the lowest states are too close to rank with confidence. One of them has a net moment of 0.7 μB per formula unit, and the values are for another. Spins are parallel out to 6.59 Å, and opposed in all of the Zr–Zr pairs at 7.13 Å and in none at 7.25 Å. The spins form (001) layers 2.3 to 6.6 Å apart, two up and two down.", "This is the lowest state found from 14 collinear starts. The list's distances and energies, per Zr, are from rougher runs with fewer k-points, on the structure relaxed from parallel spins. With the full k-points, and relaxed only where that promised a gain, this state lies 3.2 meV per Zr below parallel spins. Relaxing this order promised next to no gain, so its structure is the one to which the parallel start relaxed. The list leaves out further states, from +6.2 up."]}}